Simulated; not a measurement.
{"formula": "Ti2O2F3", "space_group": "Cc", "property": "a calculation that gave no result", "of": {"calculation": "magnetocrystalline anisotropy", "settings": {"functional": "r2SCAN", "self-consistent": false}}, "method": {"name": "magnetocrystalline anisotropy, for the crystal as relaxed in r²SCAN+U (U = 1.4 eV on Ti)", "program": "dft"}, "notes": ["The remaining notes are on the crystal's structure and ground state.", "In our tests on five chlorides and bromides, the gap in r²SCAN with a U was up to 1.5 eV too narrow. We have tested no fluoride, whose gap may be several eV too narrow.", "r²SCAN+U can choose the wrong magnetic order, or give one to a crystal that really has none.", "A U can give moments to a compound with one d electron that really has none, as it does the metal SrVO₃, and VO₂, whose ions really pair.", "With a U, an order of the d orbitals can distort a crystal far more than it really does."], "caution": "The crystal's structure or ground state is in some doubt; see the notes after the results.", "structure": {"cell": {"a": 12.618, "b": 4.789, "c": 5.481, "beta": 103.42}, "sites": [["Ti", "4a", 0, 0.2352, 0], ["Ti", "4a", 0.1935, 0.2597, 0.4149], ["O", "4a", 0.0426, 0.061, 0.3216], ["O", "4a", 0.1333, 0.4299, 0.0669], ["F", "4a", 0.2407, 0.0661, 0.7485], ["F", "4a", 0.3488, 0.3892, 0.4548], ["F", "4a", 0.4471, 0.0557, 0.1887]], "relaxed_in": "r²SCAN+U (U = 1.4 eV on Ti)", "starting_structure": "a guess, made by putting other elements into another crystal's structure, and relaxing or resizing it with learned potentials"}, "ground_state": {"method": "r²SCAN+U", "program": "dft", "energy_above_hull_meV_per_atom": 17, "magnetic_order": "antiferromagnetic", "kind_of_order_is_decided_in_this_method": false}, "notes_on_the_results": {"notes": ["The anisotropy is not settled, since second variation couldn't be solved, and self-consistent runs alone aren't made for an order of so low a symmetry. The finest k-mesh has 100 points, with a smearing of 0.05 eV.", "The remaining notes are on the crystal's structure and ground state.", "The crystal's relaxation began in space group P-1 with 14 atoms in the primitive cell, and didn't keep that symmetry.", "Against the structure on which the magnetic orders were first compared, the lowest one's relaxation strains the crystal by up to 1.1% and shifts atoms by up to 0.11 Å."]}, "run_times": {"this_calculation": ["r²SCAN single point with force-theorem magnetic anisotropy, stopped by an error (14 atoms, 100 k-points, spin-polarised): 47 s on 16 vCPUs (AMD EPYC).", "r²SCAN single point (14 atoms, 100 k-points, spin-polarised): 32 s on 16 vCPUs (AMD EPYC).", "pymatgen, Ewald sums of magnetic dipoles: 1 s on 4 vCPUs (AMD EPYC).", "Together these used 21 vCPU-minutes."]}}